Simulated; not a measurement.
{"formula": "Cs2WOCl5", "space_group": "I4mm", "property": "band gap", "method": {"name": "HSE06, without phonons or spin–orbit coupling", "program": "dft", "known_error": "In our one test on a magnet of a 4d or 5d metal HSE06's gap was about 2 eV wider than the measured one, and in 44 magnetic insulators of 3d metals it missed by 0.7 eV on average."}, "notes": ["Whether the gap is direct is judged in the zone of the magnetic cell, which is twice as large as the crystal's primitive cell and folds its bands.", "Excitations within a partly filled d shell can absorb light far below this gap.", "Spin–orbit coupling, which is left out, may change this gap.", "An atomic sphere holds only a third to three quarters of a 4d or 5d ion's spin.", "The remaining notes are on the crystal's structure and ground state.", "The magnetic orders were compared without spin–orbit coupling, which is strong on W, and can change which is lowest.", "r²SCAN+U+rVV10 can choose the wrong magnetic order, or give one to a crystal that really has none.", "A U can give moments to a compound with one d electron that really has none, as it does the metal SrVO₃, and VO₂, whose ions really pair."], "caution": "The crystal's structure or ground state is in some doubt; see the notes after the results.", "values": {"band_gap_eV": 2.71, "gap_type": "indirect", "least_direct_gap_eV": 2.76, "band_gap_with_spin_orbit_eV": null, "sizes_of_the_largest_moments_within_atomic_spheres_μB": {"W": 0.31}}, "structure": {"cell": {"a": 7.105, "c": 10.232}, "sites": [["Cs", "4b", 0, 0.5, 0], ["W", "2a", 0, 0, 0.2296], ["O", "2a", 0, 0, 0.0629], ["Cl", "2a", 0, 0, 0.4793], ["Cl", "8c", 0.2387, 0.2387, 0.2506]], "relaxed_in": "r²SCAN+U+rVV10 (U = 3 eV on W)", "starting_structure": "a calculated one from the Alexandria database"}, "ground_state": {"method": "r²SCAN+U+rVV10", "program": "dft", "energy_above_hull_meV_per_atom": 0, "band_gap_eV": 2.97, "band_gap_with_spin_orbit_eV": 2.86, "magnetic_order": "antiferromagnetic"}, "notes_on_the_results": {"notes": ["HSE06 with spin–orbit coupling isn't set up here for magnets. The change that the coupling makes in r²SCAN+U+rVV10 would leave a gap of 2.61 eV, but what it does to this partly filled shell there needn't hold in HSE06.", "The remaining notes are on the crystal's structure and ground state.", "The gap in r²SCAN+U+rVV10 may be too narrow, but a U on Mo or W can also open a gap in a crystal that is really a metal."]}, "run_times": {"this_property": ["HSE06 single point with band energies (18 atoms, 16 k-points, bands at 4 k-points, spin-polarised): 76 s on 16 vCPUs (Intel Xeon).", "HSE06 single point with band energies (18 atoms, 16 k-points, bands at 4 k-points, spin-polarised): 40 s on 32 vCPUs (Intel Xeon).", "PBEsol+U single point, 2 runs (18 atoms, 4 k-points, spin-polarised): 8 to 10 s each on 4 vCPUs (Intel Xeon).", "PBEsol+U search for the lowest filling of the orbitals (18 atoms, 4 k-points, spin-polarised, light settings): 14 s on 4 vCPUs (Intel Xeon).", "Together these used 44 vCPU-minutes."]}}